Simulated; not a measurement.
{"film": "amorphous In–Ga–Zn oxide (In:Ga:Zn = 3:1:1)", "defect": "one added H", "series": "Added H atoms in amorphous In–Ga–Zn oxide (In:Ga:Zn = 3:1:1), from site to site", "method": "Plane-wave PAW DFT in our DFT code, at the one k-point (¼, ¼, ¼) and at the film's own fixed lattice. r²SCAN found the structures, with the middle of a smooth cutoff at 330 eV in the searches and then at 540 eV. HSE06, DD-PBE0 and HISS are single points at those structures, at 510 eV. DD-PBE0 has 1/ε∞ = 0.26 of exact exchange, by the film's calculated ε∞, and HISS is a double range-separated hybrid. An even number of electrons was relaxed without spin, and then tested for a lower magnetic state in r²SCAN, but in the hybrids only at saddles with a narrow gap. \"HSE06, relaxed\" is no single point, but has each structure converged again in HSE06. At each charge DFT relaxed starting structures about the site, and for a full shell that stayed there a learned potential proposed more. The lowest form at the site was taken, which needn't be the lowest in the cell. Where hops were searched, it then settled, step by step, into any lower minimum that it reaches with its electrons kept, either over less than 0.2 eV or, if that minimum is no hop away, by a way no higher than its lowest hop. Values are for the settled form unless they say otherwise. H was searched throughout one sphere, of radius 3.5 Å about an O, so its forms lie at different places. At +1 it's a hydroxyl. At −1 it was searched as H⁻ on metal, and separately as a hydroxyl beside two electrons that metals trap within 4.2 Å of the H, and a level takes the lower of those in each method unless it says otherwise. That second search mostly began by drawing two metals together as the O between them made way. It had no learned potential, hops or settling, so how fast its form arises is unknown, and charge 0 wasn't started from it. A hop moves an O or H by over 1.5 Å to another site, or changes what an H is bonded to. It keeps any trapped electrons at every minimum and saddle on its way, and in r²SCAN has a barrier back of at least 0.15 eV. Its barrier is r²SCAN's highest saddle over the start, with no zero-point energy or correction for images. Where it has several, those within 0.1 eV of that one were tested too, and some lower ones, as where its prefactor is large. Its rate adds the waiting time over any of them that lengthens the wait by a quarter or more in some method. An untested one may still be the slowest. A rate is along that one way, and counts no time in any minimum but the start. A hop's end may fall further. A single hop may be undone, so these aren't the activation energies of diffusion. Climbing-image nudged elastic bands (NEBs) ran towards the likeliest neighbouring minima. A saddle was sought at each hump, and any that converged was relaxed down both sides, until saddles, or NEBs with no hump, joined the two ends, or a few rounds had run. The lowest hops found are given, with each sort of end in turn. Rates are from harmonic transition-state theory with quantum modes and no thermal expansion, times Skodje and Truhlar's tunnelling factor for a parabolic barrier. A prefactor is one saddle's rate divided by exp(−barrier/kT), so it includes the zero-point energy, which the barrier leaves out. Every method's rate has r²SCAN's prefactor, in which any other mode within 15 cm⁻¹ of zero counts as 15. The modes are the whole cell's, at the lower cutoff. Structures and charges are r²SCAN's. In, Ga and Zn count as bonded to O within 2.65, 2.35 and 2.5 Å, and to H within 2.45, 2.2 and 2.25. A bond to O is broken or made if it passes that by 0.15 Å on both sides. Coordinates are in Å from the O, the vacant site, the H or the middle of two H.", "film's_making": "The film is modelled by 8 cubic, periodic and stoichiometric cells of 168 atoms, with no surface and no hydrogen of their own. A learned potential cooled each from a melt, at 10 K/ps from 1,900 to 700 K, at no pressure. r²SCAN relaxed the cells to zero pressure, though a cube keeps a shear stress of about 1 GPa, and aged them: it put a vacancy (neutral, and +2) or a proton at each O, or a hydride beside each metal atom, relaxed, undid that and relaxed again, and kept any form that was over 0.04 eV lower with no O–O or metal–metal bond. A wider search can still find lower ones. A sputtered or ALD film isn't made so, and its structure may differ.", "known_errors": "At 34 sites r²SCAN's search was repeated with twice the effort and another seed. Of their 50 lowest barriers, 37 stayed within 0.05 eV. The rest moved by a median of 24%, and three several-fold, mostly as the defect began in another form. At the full cutoff and with opposite finite differences, 12 hops' r²SCAN prefactors moved by 0.08 of a decade (root mean square; 20%), but the harmonic approximation itself wasn't tested. Converged again in cells eight times as large, in r²SCAN at the lower cutoff, 61 barriers moved by 0.10 eV (root mean square; 12% of their mean), and most where the defect rearranges the film widely. Nine more had saddles whose filled level lay over r²SCAN's conduction edge or within 0.3 eV of it, and at least four of those ionised. Even with their electrons kept at the defect, the nine fell by 25% on average (17% in HSE06 at those structures), and two by over 75%. At the same structures, 31 r²SCAN barriers differed in VASP by 0.05 eV (root mean square; 6%). Against the RPA at the same structures, 36 barriers of defects with H were on average 12% lower in r²SCAN, and 7 to 8% in HSE06 and DD-PBE0, while HISS's scattered by 12%. For 24 of bare vacancies, the root mean square difference was 5% in HSE06 and DD-PBE0, 10% in r²SCAN and 14% in HISS. ", "lab_check": "We found no measurement of single hops in a film, or of H⁻'s, so only H⁺'s long-range diffusion was tested. For H⁺ in crystalline In₂O₃, HSE06's diffusivity at 450 °C was 6 times the measured one, within our bar of 30 times, but its activation energy was 44% (0.21 eV) too high, which misses our bar of 25%. In amorphous InGaZnO₄, HSE06's diffusivity (a geometric mean of eight cells) was off from four measured ones by a factor of 12 (from the logarithms' root mean square), within the bar of 30, being about 12 times too low at 100 °C and 19 times too high at 400. Its activation energy was 54% (0.44 eV) over the slope through those four, which misses the bar of 25%, and the other methods' were 46 to 68% over. The search was widened after the first comparison, in which HSE06 had a factor of 14 and 61%. The four are from one study, by way of a later paper's figure, of films rich in H whose ratio we took to be 1:1:1, and don't lie on one line: deuterium's slope up to 200 °C is 0.89 eV, and H's from 300 °C is 1.29. In crystalline ZnO, where we set no bar as measured slopes disagree, HSE06's diffusivity at 300 °C was about 85 times two measured ones, which traps may lower. Models of films' anneals and transistors' drift that were built on like calculations have missed their tests against measurements.", "cell": {"atoms": "In42 Ga14 Zn14 O98", "side_Å": 13.0, "film's_density_g/cm³": 6.27}, "site": "cell 3, site 154, an O that was chosen at random, apart from its cell's others", "charges": [{"charge": "+1", "start": {"hydrogen_is": "a hydroxyl", "hydrogen": [{"nearest_O_Å": 0.972, "next_O_Å": 2.93, "between_those_O_Å": 3.11, "nearest_O's_metals": "In at 2.27 Å (6 O), In at 2.28 Å (6 O), In at 2.62 Å (6 O)", "Bader_charge_e": 0.58}]}, "search": "18 relaxations at neighbouring places, 47 NEBs and 58 saddles", "hops": [{"hop": "the proton moves to another O", "saddles_on_the_way": 2, "H_moves_Å": [3.61], "film's_change": {"furthest_move": "O by 0.42 Å", "bonds_broken": "1 In–O"}, "saddle": {"its_unstable_mode_moves_most": "H", "hydrogen": [{"nearest_O_Å": 1.185, "next_O_Å": 1.29, "between_those_O_Å": 2.47, "nearest_O's_metals": "In at 2.13 Å (6 O), In at 2.22 Å (5 O), In at 2.30 Å (6 O)", "Bader_charge_e": 0.6}], "atoms_within_3.5_Å_of_the_moving_H_xyz": "H 0.00 0.00 0.00; O -0.91 0.71 -0.28; O 1.11 -0.61 0.26; In 1.07 -1.25 -1.79; In -1.07 1.40 1.72; In 0.36 2.39 -0.98; O -1.06 -0.74 2.30; O -0.53 -2.57 -0.56; In -0.05 -2.40 1.45; O 0.72 1.02 -2.52; In 2.55 0.67 1.21; O 0.97 1.23 2.66; In -3.18 0.45 -0.49; O 2.19 2.41 0.10; O -0.59 -1.39 -3.09; O -0.69 3.32 0.75", "imaginary_wavenumber_cm⁻¹": 910}, "end": {"hydrogen_is": "a hydroxyl", "hydrogen": [{"nearest_O_Å": 0.973, "next_O_Å": 2.29, "between_those_O_Å": 3.05, "nearest_O's_metals": "In at 2.18 Å (6 O), In at 2.26 Å (6 O), In at 2.35 Å (5 O)", "Bader_charge_e": 0.58}]}, "end_over_the_start_eV": {"r²SCAN": 0.38, "HSE06": 0.32, "DD-PBE0": 0.31, "HISS": 0.26, "HSE06, relaxed": 0.3}, "barrier_eV": {"r²SCAN": 0.58, "HSE06": 0.58, "DD-PBE0": 0.58, "HISS": 0.61, "HSE06, relaxed": 0.58}, "barrier's_range_across_methods": {"eV": 0.04, "percent_of_their_mean": 6}, "zero-point_change_eV": -0.1, "other_saddles_that_slow_it": [{"over_r²SCAN's_highest_eV": {"r²SCAN": -0.07, "HSE06": -0.08, "DD-PBE0": -0.09, "HISS": -0.16}, "imaginary_wavenumber_cm⁻¹": 402, "zero-point_change_eV": -0.02, "prefactor_THz": {"100 °C": 19.0, "250 °C": 19.0, "400 °C": 19.0}}], "rates": {"100 °C": {"prefactor_THz": 150.0, "log10_of_the_rate_per_second": {"r²SCAN": 6.0, "HSE06": 6.1, "DD-PBE0": 6.1, "HISS": 5.9, "HSE06, relaxed": 6.1}, "range_in_decades": 0.3, "H's_rate_over_D's": 3.2}, "250 °C": {"prefactor_THz": 46.0, "log10_of_the_rate_per_second": {"r²SCAN": 7.9, "HSE06": 7.9, "DD-PBE0": 7.9, "HISS": 7.7, "HSE06, relaxed": 7.9}, "range_in_decades": 0.2, "H's_rate_over_D's": 2.5}, "400 °C": {"prefactor_THz": 25.0, "log10_of_the_rate_per_second": {"r²SCAN": 8.9, "HSE06": 8.9, "DD-PBE0": 8.9, "HISS": 8.8, "HSE06, relaxed": 8.9}, "range_in_decades": 0.2, "H's_rate_over_D's": 2.1}}, "notes": ["Its rates, and H's over D's (in r²SCAN), count the other saddle given too, while the barrier and the prefactor beside them are those of r²SCAN's highest alone. A height over it is from single points at both saddles, as the search left them, with spin tested only at a narrow gap. Relaxed HSE06 takes HSE06's."]}, {"hop": "the proton moves to another O", "saddles_on_the_way": 1, "H_moves_Å": [2.49], "film's_change": {"furthest_move": "Zn by 0.56 Å", "move_over_0.5_Å": "1 Zn", "bonds_broken": "2 In–O and 1 Zn–O", "bonds_made": "1 Zn–O"}, "saddle": {"its_unstable_mode_moves_most": "H", "hydrogen": [{"nearest_O_Å": 1.213, "next_O_Å": 1.24, "between_those_O_Å": 2.43, "nearest_O's_metals": "In at 2.03 Å (4 O), In at 2.12 Å (6 O)", "Bader_charge_e": 0.62}], "atoms_within_3.5_Å_of_the_moving_H_xyz": "H 0.00 0.00 0.00; O 0.33 0.08 -1.16; O -0.69 -0.14 1.03; In -2.27 -0.40 -0.22; O 1.76 1.49 1.11; In 0.04 1.26 2.43; In 1.38 -1.50 -1.90; O -2.03 1.53 -1.45; In -0.08 1.67 -2.50; O -0.48 2.93 1.23; O 1.29 -2.96 -0.51; Ga 1.36 3.11 0.31", "imaginary_wavenumber_cm⁻¹": 940}, "end": {"hydrogen_is": "a hydroxyl", "hydrogen": [{"nearest_O_Å": 0.99, "next_O_Å": 1.82, "between_those_O_Å": 2.79, "nearest_O's_metals": "In at 2.16 Å (4 O), In at 2.27 Å (6 O), In at 2.34 Å (6 O)", "Bader_charge_e": 0.62}]}, "end_over_the_start_eV": {"r²SCAN": 0.01, "HSE06": 0.04, "DD-PBE0": 0.04, "HISS": 0.1, "HSE06, relaxed": 0.02}, "barrier_eV": {"r²SCAN": 0.82, "HSE06": 0.8, "DD-PBE0": 0.8, "HISS": 0.82, "HSE06, relaxed": 0.8}, "barrier's_range_across_methods": {"eV": 0.02, "percent_of_their_mean": 3}, "zero-point_change_eV": -0.12, "rates": {"100 °C": {"prefactor_THz": 580.0, "log10_of_the_rate_per_second": {"r²SCAN": 3.7, "HSE06": 4.0, "DD-PBE0": 3.9, "HISS": 3.7, "HSE06, relaxed": 4.0}, "range_in_decades": 0.3, "H's_rate_over_D's": 5.2}, "250 °C": {"prefactor_THz": 160.0, "log10_of_the_rate_per_second": {"r²SCAN": 6.3, "HSE06": 6.5, "DD-PBE0": 6.5, "HISS": 6.3, "HSE06, relaxed": 6.5}, "range_in_decades": 0.2, "H's_rate_over_D's": 3.2}, "400 °C": {"prefactor_THz": 83.0, "log10_of_the_rate_per_second": {"r²SCAN": 7.8, "HSE06": 7.9, "DD-PBE0": 7.9, "HISS": 7.8, "HSE06, relaxed": 8.0}, "range_in_decades": 0.2, "H's_rate_over_D's": 2.5}}}, {"hop": "the proton moves to another O", "saddles_on_the_way": 1, "H_moves_Å": [1.98], "film's_change": {"furthest_move": "In by 0.36 Å", "bonds_broken": "1 In–O"}, "saddle": {"its_unstable_mode_moves_most": "H", "hydrogen": [{"nearest_O_Å": 1.256, "next_O_Å": 1.33, "between_those_O_Å": 2.58, "nearest_O's_metals": "Zn at 1.98 Å (4 O), In at 2.14 Å (4 O), Zn at 2.15 Å (4 O)", "Bader_charge_e": 0.61}], "atoms_within_3.5_Å_of_the_moving_H_xyz": "H 0.00 0.00 0.00; O 0.72 -0.75 -0.71; O -0.88 0.77 0.62; In -2.00 1.05 -1.18; O -0.16 1.74 -2.00; In 1.14 0.30 -2.52; Zn 2.18 -1.74 0.19; O -1.70 -1.08 -2.09; Zn -0.11 -2.25 -1.99; In -0.35 2.61 1.61; O 1.42 3.06 0.40; In -2.66 -2.17 -0.52; O -2.05 -2.28 1.67", "imaginary_wavenumber_cm⁻¹": 1401}, "end": {"hydrogen_is": "a hydroxyl", "hydrogen": [{"nearest_O_Å": 0.971, "next_O_Å": 2.62, "between_those_O_Å": 2.81, "nearest_O's_metals": "Zn at 2.00 Å (4 O), Zn at 2.11 Å (4 O), In at 2.16 Å (4 O)", "Bader_charge_e": 0.59}]}, "end_over_the_start_eV": {"r²SCAN": 0.19, "HSE06": 0.16, "DD-PBE0": 0.16, "HISS": 0.15, "HSE06, relaxed": 0.15}, "barrier_eV": {"r²SCAN": 1.11, "HSE06": 1.16, "DD-PBE0": 1.18, "HISS": 1.34, "HSE06, relaxed": 1.16}, "barrier's_range_across_methods": {"eV": 0.22, "percent_of_their_mean": 19}, "zero-point_change_eV": -0.16, "rates": {"100 °C": {"prefactor_THz": 10000.0, "log10_of_the_rate_per_second": {"r²SCAN": 0.9, "HSE06": 0.3, "DD-PBE0": 0.1, "HISS": -2.0, "HSE06, relaxed": 0.4}, "range_in_decades": 3.0, "H's_rate_over_D's": 11.7}, "250 °C": {"prefactor_THz": 1000.0, "log10_of_the_rate_per_second": {"r²SCAN": 4.3, "HSE06": 3.8, "DD-PBE0": 3.6, "HISS": 2.1, "HSE06, relaxed": 3.9}, "range_in_decades": 2.1, "H's_rate_over_D's": 4.2}, "400 °C": {"prefactor_THz": 410.0, "log10_of_the_rate_per_second": {"r²SCAN": 6.3, "HSE06": 5.9, "DD-PBE0": 5.8, "HISS": 4.6, "HSE06, relaxed": 5.9}, "range_in_decades": 1.7, "H's_rate_over_D's": 2.9}}}]}, {"charge": "−1", "start": {"hydrogen_is": "H on metal", "hydrogen": [{"nearest_O_Å": 2.38, "its_metals": "In at 1.89 Å (5 O), In at 1.99 Å (4 O)", "Bader_charge_e": -0.43}]}, "search": "22 relaxations at neighbouring places, 18 NEBs and 26 saddles", "ionising": "It can give electrons to the conduction band, as it becomes a hydroxyl. In r²SCAN the lowest such way found has its top 0.74 eV over the start. That is only an upper bound, and has no rate, since the band lies well over its true edge at this k-point.", "hops": [{"hop": "H moves among the metals", "saddles_on_the_way": 1, "H_moves_Å": [2.05], "film's_change": {"furthest_move": "O by 1.50 Å", "move_over_0.5_Å": "2 O", "bonds_broken": "3 In–O and 2 Zn–O", "bonds_made": "3 In–O"}, "saddle": {"its_unstable_mode_moves_most": "H", "hydrogen": [{"nearest_O_Å": 2.381, "its_metals": "In at 1.78 Å (4 O)", "Bader_charge_e": -0.35}], "atoms_within_3.5_Å_of_the_moving_H_xyz": "H 0.00 0.00 0.00; In -0.05 -1.66 0.65; O 1.41 0.57 -1.83; O -1.63 -0.58 1.87; O -0.68 -1.86 -1.73; Zn 2.70 0.05 -0.54; In -2.31 -0.53 -1.45; Zn 0.26 -0.57 -2.86; O 1.02 0.70 2.85; O 1.87 -2.34 0.87; O -1.27 2.95 0.33; In -2.52 1.43 1.43; O -1.29 0.77 -2.87; O -3.14 1.15 -0.53", "imaginary_wavenumber_cm⁻¹": 178}, "end": {"hydrogen_is": "H on metal", "hydrogen": [{"nearest_O_Å": 2.477, "its_metals": "Zn at 1.72 Å (4 O), In at 1.84 Å (4 O)", "Bader_charge_e": -0.39}]}, "end_over_the_start_eV": {"r²SCAN": 0.07, "HSE06": 0.18, "DD-PBE0": 0.18, "HISS": 0.22, "HSE06, relaxed": 0.2}, "barrier_eV": {"r²SCAN": 0.52, "HSE06": 0.59, "DD-PBE0": 0.6, "HISS": 0.67, "HSE06, relaxed": 0.61}, "barrier's_range_across_methods": {"eV": 0.15, "percent_of_their_mean": 25}, "zero-point_change_eV": -0.04, "rates": {"100 °C": {"prefactor_THz": 4.9, "log10_of_the_rate_per_second": {"r²SCAN": 5.7, "HSE06": 4.7, "DD-PBE0": 4.6, "HISS": 3.6, "HSE06, relaxed": 4.4}, "range_in_decades": 2.0, "H's_rate_over_D's": 1.3}, "250 °C": {"prefactor_THz": 4.1, "log10_of_the_rate_per_second": {"r²SCAN": 7.6, "HSE06": 6.9, "DD-PBE0": 6.9, "HISS": 6.2, "HSE06, relaxed": 6.7}, "range_in_decades": 1.4, "H's_rate_over_D's": 1.2}, "400 °C": {"prefactor_THz": 3.8, "log10_of_the_rate_per_second": {"r²SCAN": 8.7, "HSE06": 8.1, "DD-PBE0": 8.1, "HISS": 7.6, "HSE06, relaxed": 8.0}, "range_in_decades": 1.1, "H's_rate_over_D's": 1.2}}}, {"hop": "from H on metal to a hydroxyl", "saddles_on_the_way": 1, "H_moves_Å": [2.66], "film's_change": {"furthest_move": "Zn by 1.42 Å", "move_over_0.5_Å": "2 Zn and 3 O", "bonds_broken": "2 In–O and 2 Zn–O", "bonds_made": "1 In–O and 3 Zn–O"}, "saddle": {"its_unstable_mode_moves_most": "H", "hydrogen": [{"nearest_O_Å": 1.429, "next_O_Å": 2.82, "between_those_O_Å": 3.36, "nearest_O's_metals": "Zn at 1.97 Å (4 O), Zn at 2.03 Å (4 O), In at 2.16 Å (5 O)", "its_metals": "In at 1.95 Å (3 O), In at 2.04 Å (5 O)", "Bader_charge_e": -0.13}], "atoms_within_3.5_Å_of_the_moving_H_xyz": "H 0.00 0.00 0.00; O -0.32 0.23 1.37; In 1.38 -1.36 -0.17; In -0.82 0.07 -1.87; In -0.98 2.20 0.79; O -1.70 1.92 -1.18; Zn -1.82 -0.89 1.97; O -2.18 -1.41 -1.31; O 0.98 -1.58 -2.31; Zn 1.17 0.05 2.75; O 0.37 -3.12 0.03; O 3.22 -0.73 0.29", "imaginary_wavenumber_cm⁻¹": 1186}, "end": {"hydrogen_is": "a hydroxyl", "hydrogen": [{"nearest_O_Å": 0.971, "next_O_Å": 2.64, "between_those_O_Å": 3.38, "nearest_O's_metals": "Zn at 2.12 Å (4 O), Zn at 2.15 Å (4 O), In at 2.21 Å (5 O)", "Bader_charge_e": 0.55}], "trapped_electrons": {"of_the_highest_filled_level": "In with 3 O has 22% (and gains 0.75 e), In with 5 O has 8% (and gains 0.24 e)", "closest_of_those_metals": "In–In at 2.95 Å, against 3.32 in the perfect film"}}, "end_over_the_start_eV": {"r²SCAN": -0.02, "HSE06": -0.06, "DD-PBE0": -0.03, "HISS": 0.14, "HSE06, relaxed": -0.05}, "barrier_eV": {"r²SCAN": 0.87, "HSE06": 0.87, "DD-PBE0": 0.9, "HISS": 1.01, "HSE06, relaxed": 0.85}, "barrier's_range_across_methods": {"eV": 0.16, "percent_of_their_mean": 18}, "zero-point_change_eV": -0.06, "rates": {"100 °C": {"prefactor_THz": 300.0, "log10_of_the_rate_per_second": {"HSE06": 2.7, "DD-PBE0": 2.4, "HISS": 0.8, "HSE06, relaxed": 2.9}, "range_in_decades": 2.1, "H's_rate_over_D's": 3.4}, "250 °C": {"prefactor_THz": 130.0, "log10_of_the_rate_per_second": {"HSE06": 5.7, "DD-PBE0": 5.5, "HISS": 4.4, "HSE06, relaxed": 5.9}, "range_in_decades": 1.5, "H's_rate_over_D's": 2.1}, "400 °C": {"prefactor_THz": 92.0, "log10_of_the_rate_per_second": {"HSE06": 7.4, "DD-PBE0": 7.3, "HISS": 6.4, "HSE06, relaxed": 7.6}, "range_in_decades": 1.2, "H's_rate_over_D's": 1.8}}, "notes": ["At the saddle, in r²SCAN, the highest filled level lies over the conduction edge or within 0.3 eV of it, so in a larger cell the band may take its electrons.", "At the end, in r²SCAN, the highest filled level lies over the conduction edge or within 0.3 eV of it, so in a larger cell the band may take its electrons."]}]}], "note_on_the_runs": "A run of rough relaxations has up to four, with the time of all and the steps of the longest.", "run_times": ["rough r²SCAN relaxations of a search, in our DFT code, 11 runs (169 atoms): 138 to 615 s each on 8 vCPUs (AMD EPYC).", "rough r²SCAN bands, with their saddles and descents, in our DFT code, 65 runs (169 atoms): 178 to 2,515 s each on 8 vCPUs (AMD EPYC, Intel Xeon).", "r²SCAN saddle search and single point, in our DFT code, 6 runs (169 atoms): 278 to 458 s each on 8 vCPUs (AMD EPYC).", "single points in HSE06, DD-PBE0, HISS, with the search for lower states, in our DFT code, 10 runs (169 atoms): 37 to 93 s each on one H200.", "HSE06 saddle search and single point, in our DFT code, 5 runs (169 atoms): 26 to 29 s each on one H200.", "r²SCAN relaxation and single point, in our DFT code, 5 runs (169 atoms): 215 to 375 s each on 8 vCPUs (AMD EPYC).", "HSE06 relaxation and single point, in our DFT code, 5 runs (169 atoms): 21 to 26 s each on one H200.", "the whole cell's rough r²SCAN force constants, by finite differences, in our DFT code, 7 runs (169 atoms): 167 to 215 s each on one H200.", "the whole cell's rough r²SCAN force constants, by finite differences, in our DFT code (169 atoms): 205 s on one H100.", "single points in r²SCAN, HSE06, DD-PBE0, HISS, with the search for lower states, in our DFT code, 2 runs (169 atoms): 54 to 68 s each on one H100."]}